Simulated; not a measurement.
{"formula": "CdGa2Br2Cl2", "space_group": "C2/m", "property": "relaxed structure and formation energy", "method": {"name": "r²SCAN+rVV10", "program": "dft", "known_error": "On layered crystals in our tests, it missed measured formation enthalpies by 0.08 eV per atom and volumes by 1.9% on average. Its competing phases and elements may have used any of our builds. Put on one zero, their energies agreed within 0.13 meV per atom in nine of ten, but about one magnetic run in fifty ended in another state."}, "notes": ["The hull is built from a list of measured and predicted phases of these elements, in the same method. Most of those were relaxed by a learned potential and then loosely by DFT, which in a few left the potential's cell as it was.", "Our list of phases has no other structure of this formula, so none was compared.", "The gap of a halide in r²SCAN+rVV10 is typically 25 to 35% too narrow, by our tests."], "values": {"formation_energy_eV_per_atom": -0.874, "energy_above_hull_meV_per_atom": 115, "cohesive_energy_eV_per_atom": 2.73, "band_gap_eV": 2.79, "gap_is_direct": false, "least_direct_gap_eV": 2.87, "density_g_per_cm3": 4.14, "volume_Å3_per_atom": 27.65, "magnetic_order": "none", "dimensions_of_bonding": 2, "is_polar": false, "nearest_neighbours_Å": {"Cd–Cl": 2.66, "Cd–Br": 2.76, "Ga–Cl": 2.77}, "neighbours": {"Cd": "2 Cl at 2.66 Å and 4 Br at 2.76 Å [CdCl₂Br₄ octahedron]", "Ga": "3 Cl (2 at 2.77 and 1 at 2.79 Å) [GaCl₃ trigonal pyramid]", "Br": "2 Cd at 2.76 Å (92° apart)", "Cl": "1 Cd at 2.66 Å and 3 Ga (2 at 2.77 and 1 at 2.79 Å)"}, "shortest_distances_of_other_pairs_Å": {"Ga–Ga": 3.4, "Cd–Ga": 3.9, "Cd–Cd": 3.97}, "lowest_mixture_of_other_formulas": [{"formula": "CdBr2", "space_group": "P6_3mc", "share_of_atoms": 0.429, "formation_energy_eV_per_atom": -1.048, "structure_is_from": "the Materials Project"}, {"formula": "GaCl2", "space_group": "C2/m", "share_of_atoms": 0.429, "formation_energy_eV_per_atom": -1.258, "structure_is_by_analogy": true}, {"formula": "Ga", "share_of_atoms": 0.143}], "energy_above_that_mixture_meV_per_atom": 115}, "structure": {"cell": {"a": 14.002, "b": 3.966, "c": 8.045, "beta": 119.95}, "sites": [["Cd", "2a", 0, 0, 0], ["Ga", "4i", 0.1344, 0, 0.5571], ["Br", "4i", 0.4514, 0, 0.1849], ["Cl", "4i", 0.2069, 0, 0.2904]], "relaxed_in": "r²SCAN+rVV10", "before_relaxation": {"source": "a calculated one from the Alexandria database", "space_group": "C2/m", "cell": {"a": 14.898, "b": 4.061, "c": 7.946, "beta": 119.43}, "sites": [["Cd", "2a", 0, 0, 0], ["Ga", "4i", 0.1463, 0, 0.57], ["Br", "4i", 0.4683, 0, 0.2085], ["Cl", "4i", 0.2027, 0, 0.2764]]}}, "notes_on_the_results": {"notes": ["DFT reaches this structure both by itself and after a learned potential has taken the relaxation's first steps. No distortion of lower symmetry was looked for, except any that an order of spins or orbitals brings, so the crystal may be unstable against one.", "Through its 4 Br and 2 Cl, Cd shares edges with 2 Cd, and corners with 6 Ga. Through its 3 Cl, Ga shares edges with 2 Ga, and corners with 3 Cd and 2 Ga (Ga–Cl–Ga 92°).", "The strongest bonds, judged by their lengths, form layers, and the shortest contact between those is Ga–Ga at 3.40 Å.", "The formation energy is relative to hcp Cd, α-Ga, solid Br₂ and Cl₂ molecules.", "The GaCl₂ in the mixture lies 30 meV per atom below a measured form, which is in space group Pnna (COD 2107309).", "No moments survive from a start with parallel spins.", "The band gap is indirect, from a point near k = (0.67, 0, 0) to a point near k = (0, 0.33, 0). The least direct gap lies at a point near k = (0, 0.32, 0). Here k is in the reciprocal axes of the conventional cell."]}, "run_times": {"relaxation_and_ground_state": ["The learned potential PET-MAD, first guess at the structure, which DFT may not use (7 atoms): 9 s on 4 vCPUs (AMD EPYC).", "r²SCAN+rVV10 single point, 2 runs (7 atoms, 48 k-points, spin-polarised): 13 to 14 s each on 4 vCPUs (Intel Xeon).", "r²SCAN+rVV10 relaxation, 3 runs (7 atoms): from 8 s (36 k-points, 2 steps) to 29 s (48 k-points, 8 steps) on 4 vCPUs (Intel Xeon), summing to 60 s.", "r²SCAN+rVV10 relaxation (7 atoms, 200 k-points, 2 steps): 5 s on 16 vCPUs (Intel Xeon).", "r²SCAN+rVV10 single point with band energies (7 atoms, 48 k-points, bands at 107 k-points): 11 s on 16 vCPUs (Intel Xeon).", "r²SCAN+rVV10 single point with band energies (7 atoms, 48 k-points, bands at 54 k-points): 14 s on 4 vCPUs (Intel Xeon).", "Together these used 12 vCPU-minutes."]}}